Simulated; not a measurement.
{"formula": "Sr2(CN2)Cl2", "space_group": "C2/m", "property": "point defect", "of": {"defect": "interstitial H"}, "method": {"name": "r²SCAN supercell at one k-point, searched from several starting structures in PBEsol, corrected for its size, and set against HSE06's band edges", "program": "VASP 6.6.1, with our DFT code for the band edges and the permittivity, and pydefect 0.10.1 for the correction", "known_error": "Hydrogen's levels were 0.07 eV from measured ones on average in eight semiconductors, though in wide gaps it came out deep where a shallow state is also seen; formation energies were 0.5 eV off for Schottky and Frenkel pairs, nearly all in halides, and a like calculation of neutral oxygen vacancies was 0.8 eV off."}, "notes": ["Charges from +1 to −1 were calculated, in a supercell of 56 atoms whose images lie 11.2 Å apart. There, at one mean-value k-point, away from Γ, VASP relaxed eleven defect structures with PBEsol, and then, with r²SCAN, the best at each charge that the defect held. A relaxation stops, often at its first step in the second functional, once it is predicted to gain under 4 meV more in the first or 8 meV in the second, and that gain is counted. One that runs out of steps may have up to 50 meV left. The size correction (after Kumagai and Oba) uses a static permittivity of 6.3 to 7.9 by axis.", "Only its likeliest places were calculated, so a lower one may have been missed. Only the nearest neighbours are listed, so longer bonds may be left out. HSE06 often makes so wide a gap too narrow, by a few tenths of an eV or, in the widest, by over 2 eV, so levels may lie further from one edge or both than is given, and one just inside the true gap may be missed. The edges' error also passes into the formation energies of charged states, and of those with a shallow or localised carrier.", "The remaining notes are on the crystal's structure and ground state.", "The gap in r²SCAN is typically 20 to 30% too narrow, by our tests."], "values": {"host_band_gap_eV": 5.46, "stable_charges": [1, -1], "transition_levels": [{"charges": "+1/-1", "above_valence_band_eV": 3.07, "below_conduction_band_eV": 2.39}], "formation_energy_with_fermi_level_at_valence_band_top_eV": {"+1": -0.85, "0": 2.8, "-1": 5.29}, "formation_energy_with_fermi_level_in_mid_gap_eV": 1.88, "growth_for_these_energies": {"favours_the_defect": "most", "chemical_potentials_from_elements_at_0_K_eV": {"H": -0.71}, "in_equilibrium_with": ["H₂ gas at 1000 K and 1 bar"]}}, "structure": {"cell": {"a": 9.655, "b": 4.267, "c": 7.275, "beta": 97.98}, "sites": [["Sr", "4i", 0.3179, 0, 0.2284], ["C", "2a", 0, 0, 0], ["N", "4i", 0.1151, 0, 0.946], ["Cl", "4i", 0.37, 0, 0.6488]], "relaxed_in": "r²SCAN", "starting_structure": "a measured one from the Crystallography Open Database"}, "ground_state": {"method": "r²SCAN", "program": "our DFT code", "energy_above_hull_meV_per_atom": 0, "magnetic_order": "none"}, "notes_on_the_results": {"notes": ["Aligned by the mean electrostatic potential, HSE06's valence-band top lies 0.54 eV below r²SCAN's, and its conduction-band bottom 0.16 eV above r²SCAN's, whose gap is 4.76 eV with the supercell's settings. Unless it is said below, a deep level stays put while those edges move, so its depth changes by that edge's shift.", "The level (+1/−1) takes more than one electron at once (negative U), and there the charge 0 lies 0.58 eV higher.", "At a charge of +1, it has 1 N at 1.04 Å. At a charge of −1, it has 2 Sr at 2.39 Å and 1 N at 2.85 Å.", "H₂ is taken as no richer than at 1000 K and 1 bar, and all else is at 0 K. Steam and hydrogen's other gaseous compounds are counted only as solids at 0 K, so in a crystal that hydrogen reduces easily the true formation energy is higher. With the Fermi level less than 0.85 eV above the valence-band top, or less than 0.17 eV below the conduction-band bottom, its energy is below zero, so it would form until it had pushed the Fermi level back."]}, "run_times": {"this_property": ["Our DFT code, r²SCAN single point (7 atoms, 72 k-points): 5 s on 4 vCPUs (AMD EPYC).", "Our DFT code, HSE06 single point with band energies (7 atoms, 36 k-points, bands at 3 k-points): 30 s on 16 vCPUs (Intel Xeon).", "Our DFT code, r²SCAN single point with band energies (7 atoms, 162 k-points, bands at 4 k-points): 5 s on 4 vCPUs (AMD EPYC).", "Our DFT code, r²SCAN DFPT Γ-point phonons, permittivity and Born charges with their ground state (7 atoms, 72 k-points, further k-points of its own for the field's response): 8 s on 16 vCPUs (AMD EPYC).", "pydefect, finite-size charge corrections, 11 runs: 2 to 3 s each on 4 vCPUs (AMD EPYC), summing to 28 s.", "Its runs, timed or not, include those on the perfect crystal, and any on an element, but not those behind its hull of competing phases."]}}